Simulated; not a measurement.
{"formula": "AuIn2", "space_group": "Fm-3m", "property": "the elastic constants, and the bulk, shear and Young's moduli, in a hybrid", "method": {"name": "small strains in a hybrid, starting from the crystal as relaxed in B3LYP", "program": "dft", "run_in": "B3LYP", "as_run": ["The DFT code strained the relaxed crystal in B3LYP. Its stresses are corrected for a coarse k-mesh by runs of r²SCAN. r²SCAN has next to no gap there, so that correction is rough. With unscreened exchange a metal's shear constants may be further off."], "in_general": "The crystal is strained slightly along each independent direction, in the hybrid that relaxed it and its own magnetic order. Each cell's atoms are relaxed on a coarse k-mesh, and r²SCAN's change of stress on a fine one corrects for that, except in a magnetic or correlated insulator, or where a strain nearly closes r²SCAN's gap. The moduli are Hill's means at 0 K. The DFT code relaxes the crystal and each strained cell's atoms, and gives the stresses. Our own scripts combine them and fit the constants."}, "caution": "Some of these results are doubtful; see the notes after them.", "values": {"bulk_modulus_in_GPa": 43, "shear_modulus_in_GPa": 15, "Young's_modulus_in_GPa": 41}, "structure": {"cell": {"a": 6.8}, "sites": [["Au", "4a", 0, 0, 0], ["In", "8c", 0.25, 0.25, 0.25]], "relaxed_in": "B3LYP", "starting_structure": "a measured one from the Crystallography Open Database"}, "notes_on_the_results": {"notes": ["The DFT code strained the relaxed crystal in B3LYP. Its stresses are corrected for a coarse k-mesh by runs of r²SCAN. r²SCAN has next to no gap there, so that correction is rough. With unscreened exchange a metal's shear constants may be further off.", "Elastic constants in GPa (atoms relaxed under strains of about 2%): C₁₁ = 60.6, C₁₂ = 34.8, C₄₄ = 17.1.", "A polycrystal, by Hill's mean: bulk modulus 43.4 GPa, shear modulus 15.3 GPa, Young's modulus 41.0 GPa, Poisson's ratio 0.34.", "With 512 k-points on the coarse mesh in place of 343, the bulk and shear moduli are 41.9 and 14.5 GPa, and single strains' stiffnesses move by up to 8%.", "Held at the hybrid's lattice and not its own, and with its atoms relaxed, r²SCAN gives a bulk modulus of 36.1 GPa and a shear modulus of 16.5 GPa."], "on_the_method": {"caveats": ["With 512 k-points on the coarse mesh in place of 343, the bulk and shear moduli are 41.9 and 14.5 GPa, and single strains' stiffnesses move by up to 8%."]}}, "run_times": {"this_calculation": ["r²SCAN relaxation in a fixed cell for the elastic constants (3 atoms, 15×15×15 k-mesh, 1 step): 10 s on 4 vCPUs (AMD EPYC).", "r²SCAN relaxation in a fixed cell for the elastic constants, 2 runs (3 atoms, 15×15×15 k-mesh, 3 steps): 15 to 25 s each on 16 vCPUs.", "B3LYP relaxation in a fixed cell for the elastic constants, 2 runs (3 atoms, 7×7×7 k-mesh, 4 steps): 64 s to 1.8 min each on 16 vCPUs.", "r²SCAN single point for the elastic constants, 6 runs (3 atoms): from 4 s (8×8×8 k-mesh) to 29 s (15×15×15 k-mesh) on 4 vCPUs, summing to 79 s.", "B3LYP single point for the elastic constants, 2 runs (3 atoms, 8×8×8 k-mesh): 29 to 54 s each on 16 vCPUs.", "Together these used 85 vCPU-minutes."]}}